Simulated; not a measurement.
{"formula": "Na2TiSi4O11·2H2O", "space_group": "P2_1/c", "property": "Bader charges", "method": {"name": "r²SCAN, with Bader's analysis of the density", "program": "our DFT code", "known_error": "In our tests on over 100 crystals, our DFT code's and VASP's mean charges of an element differed by 0.01 e in the median, and by about 0.3 e at most, in perchlorates, where our DFT code's match a calculation with all the electrons."}, "notes": ["Sites are numbered by element in the order of the structure's list, and are given only where an element's atoms differ by 0.05 e or more.", "A Bader charge is not an oxidation state: in a salt it's usually smaller, and in an alloy it also counts how the atoms share the space.", "Our own script averages the atoms' charges, and gives any maximum of the density on a bond between two like atoms of a non-metal or metalloid to those atoms.", "The remaining notes are on the crystal's structure and ground state.", "In a wide-gap oxide of Ti, V, Nb, Ta, Mo or W, the gap in r²SCAN is typically 0 to 15% below the measured edge of absorption, by our tests."], "values": {"mean_charges_e": {"Na": 0.89, "Ti": 2.46, "H": 0.62, "Si": 3.34, "O": -1.55}, "charges_of_unlike_sites_e": {"O1": -1.69, "O2": -1.53, "O3": -1.5, "O4": -1.51, "O5": -1.69, "O6": -1.68, "O7": -1.28}, "mean_basin_volumes_Å3": {"Na": 8.2, "Ti": 6.8, "H": 1.9, "Si": 2.8, "O": 16.7}}, "structure": {"cell": {"a": 8.987, "b": 8.716, "c": 7.386, "beta": 113.07}, "sites": [["Na", "4e", 0.1956, 0.1904, 0.7138], ["Ti", "2a", 0, 0, 0], ["H", "4e", 0.3352, 0.1141, 0.1013], ["H", "4e", 0.4808, 0.2077, 0.0894], ["Si", "4e", 0.1604, 0.659, 0.1991], ["Si", "4e", 0.3144, 0.5582, 0.909], ["O", "2d", 0.5, 0, 0.5], ["O", "4e", 0.0226, 0.7224, 0.567], ["O", "4e", 0.1021, 0.5352, 0.318], ["O", "4e", 0.2106, 0.0383, 0.2159], ["O", "4e", 0.2368, 0.5504, 0.0742], ["O", "4e", 0.3143, 0.7396, 0.8501], ["O", "4e", 0.3636, 0.2021, 0.0399]], "relaxed_in": "r²SCAN", "starting_structure": "a measured one from the Crystallography Open Database"}, "ground_state": {"method": "r²SCAN", "program": "our DFT code", "energy_above_hull_meV_per_atom": 0, "magnetic_order": "none"}, "notes_on_the_results": {"notes": ["The basins leave out 3% of the cell, where the density is under 0.001 electrons per bohr³."]}, "run_times": {"this_property": ["Our DFT code, r²SCAN single point with Bader charges (48 atoms, 72 k-points): 37 s on 16 vCPUs (Intel Xeon)."]}}